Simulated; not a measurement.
{"material": "amorphous Sn₆₃Zn₃₂Zr₅ oxide", "family": "amorphous oxide semiconductors", "design": {"base": "Sn", "second": "Zn", "second_percent": 32, "third": "Zr", "third_percent": 5, "fourth": null, "fourth_percent": 0}, "nominal_atomic_percent": {"O": 62.69, "Sn": 23.51, "Zn": 11.94, "Zr": 1.87}, "method": "One cell of this glass, which learned potentials quenched from the melt and DFT then relaxed. One cell's values scatter about the glass's. Springs kept the hot anions from pairing. So fast a quench leaves more disorder than a real glass has, and the composition may really crystallise or unmix. VASP then calculated the cells in r²SCAN+rVV10 at one k-point, without spin. A cell counts as relaxed if no force is over 0.15 eV/Å. A learned potential proposes how the ions follow a strain or a field, and directions in which it slides are pinned. That can leave one cell's modulus a fifth too high. The moduli are Voigt's averages, an upper bound. Neighbours are counted within 1.32 times the cation's usual distance to its three nearest anions, and their means are over the cations. The mean bond length averages each kind of bond's median. The formation energy is from the elements' crystals and molecules, whose runs had their own cutoff and k-meshes, with no correction. The electrons' responses are plain r²SCAN's. ε∞ is from our DFT code, by perturbation theory on a 3×3×3 mesh, with the cells as VASP had relaxed them. The ions' part of κ is VASP's, with Born charges from a finite field at one k-point. The spectrum is VASP's, of independent electrons on a 3×3×3 mesh, with the empty bands raised by HSE06's shift. Tauc's line is fitted where α is 30,000 to 200,000 per cm, and no gap is given where it ends well below the cells' lowest transitions. The index is at 633 nm, from our DFT code's ε∞, with that spectrum's dispersion.", "check_against_measurements": {"summary": "Against measurements on dense films and bulk glasses of oxides and oxynitrides, this method's mean error, and its root-mean-square error in a change, were: density 1% low and 5% (45 cases); Young's modulus 18% low and 21% (29 cases); index 1% high and 3% (34 cases); dielectric constant κ 3% low and 37% (76 cases); Tauc gap 13% low and 23% (31 cases, and 1 with no value). Over amorphous materials of all sorts, they were 1% high and 2% for 50 bond lengths, and 1% high and 13% for 53 coordination numbers. No formation energy or thermal conductivity was compared. Those cases had ε∞ from VASP's finite field at one k-point, so the index and κ with our DFT code's ε∞ haven't been compared with measurements.", "properties": {"density": {"bar": "met", "least_change_taken_as_resolved": "12%"}, "Young's modulus": {"bar": "missed, with an error in a change of 21% (23% among films), against a bar of 11% and 64% for predicting no change", "least_change_taken_as_resolved": "26%"}, "refractive index": {"bar": "missed, with an error in a change of 4.1% among films, against a bar of 3.5% and 19% for predicting no change", "least_change_taken_as_resolved": "7%"}, "dielectric constant κ": {"bar": "missed, with an error in a change of 37% (45% among films), against a bar of 15% and 90% for predicting no change", "least_change_taken_as_resolved": "57%"}, "mean bond length": {"bar": "missed, with an error in a change of 2.7% among films, against a bar of 2% and 22% for predicting no change", "least_change_taken_as_resolved": "4%"}, "mean coordination number": {"bar": "missed, with an error in a change of 13% (15% among films), against a bar of 10% and 69% for predicting no change", "least_change_taken_as_resolved": "17%"}}}, "atoms_in_the_cell": {"O": 64, "Sn": 24, "Zn": 12, "Zr": 2}, "density_g_per_cm3": 6.171, "youngs_modulus_gpa": 116.371, "mean_coordination": 5.368, "mean_bond_length_angstrom": 2.053, "formation_energy_ev_per_atom": -1.813, "static_dielectric_constant": 13.961, "refractive_index": 2.104, "bulk_modulus_gpa": 115.892, "shear_modulus_gpa": 43.661, "electronic_dielectric_constant": 4.221, "hse06_gap_between_levels_at_gamma_ev": 2.44, "failures": [], "structure_from_the_learned_potential": {"cubic_cell_side_angstrom": 10.925, "positions_angstrom": {"O": [[7.089, 1.957, 3.929], [8.707, 8.401, 0.012], [1.095, 1.746, 3.212], [1.85, 2.862, 9.865], [3.177, 5.971, 5.236], [1.881, 7.486, 7.363], [2.174, 3.305, 5.184], [9.896, 3.571, 8.804], [10.343, 8.776, 7.202], [7.157, 3.815, 1.795], [10.278, 2.412, 0.617], [2.783, 5.489, 9.295], [8.266, 0.747, 5.87], [2.299, 3.785, 1.459], [8.329, 0.348, 8.536], [5.87, 10.291, 9.957], [0.279, 10.805, 5.804], [2.956, 0.483, 5.09], [4.593, 7.838, 8.388], [5.825, 1.618, 7.891], [1.385, 0.337, 0.01], [8.449, 6.517, 4.198], [3.153, 10.09, 1.985], [0.434, 5.251, 10.912], [10.106, 5.589, 6.211], [7.66, 9.353, 2.486], [4.806, 10.372, 6.931], [0.55, 8.111, 10.52], [9.293, 0.427, 2.992], [5.039, 3.537, 9.325], [5.706, 7.798, 5.391], [5.738, 10.479, 4.087], [9.359, 3.706, 3.49], [2.156, 10.01, 8.083], [2.674, 6.877, 2.151], [7.76, 3.773, 6.544], [6.766, 6.377, 2.38], [0.351, 7.905, 4.854], [4.856, 3.103, 5.939], [4.973, 5.864, 0.206], [8.221, 9.004, 5.028], [8.763, 0.057, 0.091], [3.328, 8.767, 10.475], [5.873, 0.804, 1.33], [1.216, 5.189, 3.653], [8.009, 6.713, 6.98], [10.111, 6.429, 1.977], [4.623, 4.653, 3.064], [10.152, 6.266, 8.896], [2.287, 1.752, 7.251], [0.297, 9.342, 2.041], [5.017, 3.068, 0.64], [5.076, 5.59, 7.258], [8.326, 5.455, 0.294], [1.444, 4.607, 7.301], [5.115, 8.228, 2.808], [10.457, 2.668, 5.764], [7.145, 9.029, 7.93], [3.99, 2.085, 3.205], [2.737, 8.797, 4.875], [7.181, 4.912, 8.785], [10.732, 0.942, 8.668], [7.418, 2.487, 10.194], [3.755, 0.727, 9.504]], "Sn": [[6.957, 7.857, 3.763], [1.78, 9.402, 0.697], [9.397, 9.829, 1.592], [0.816, 4.466, 9.163], [2.864, 3.764, 3.42], [9.32, 1.781, 9.89], [1.757, 0.954, 9.018], [9.916, 6.707, 10.903], [1.196, 1.578, 5.347], [4.124, 1.371, 6.496], [8.494, 5.276, 2.471], [2.015, 7.066, 4.076], [8.58, 2.699, 5.102], [5.921, 3.717, 7.517], [3.031, 5.838, 7.201], [7.69, 10.822, 4.086], [7.78, 9.708, 9.712], [4.721, 6.396, 2.123], [9.48, 7.48, 5.712], [6.175, 7.354, 7.252], [4.126, 9.744, 8.844], [5.767, 2.523, 2.475], [1.346, 9.172, 6.293], [8.918, 5.051, 7.758]], "Zn": [[0.477, 7.83, 8.637], [1.287, 2.198, 0.831], [3.765, 6.959, 10.041], [0.541, 4.467, 5.481], [5.118, 10.113, 2.124], [3.463, 3.97, 10.606], [1.059, 5.434, 1.738], [2.731, 0.566, 3.111], [9.781, 10.863, 7.18], [10.122, 2.118, 2.516], [6.844, 0.069, 7.205], [4.53, 9.38, 5.103]], "Zr": [[6.608, 4.423, 10.743], [5.561, 1.519, 10.226]]}}, "structure_relaxed_by_dft": {"cubic_cell_side_angstrom": 10.921, "positions_angstrom": {"O": [[7.093, 1.952, 3.935], [8.689, 8.385, 0.019], [1.089, 1.724, 3.204], [1.855, 2.856, 9.863], [3.162, 5.968, 5.212], [1.888, 7.48, 7.364], [2.174, 3.3, 5.177], [9.89, 3.566, 8.804], [10.335, 8.775, 7.201], [7.146, 3.831, 1.805], [10.282, 2.413, 0.619], [2.775, 5.475, 9.282], [8.275, 0.744, 5.877], [2.319, 3.779, 1.469], [8.323, 0.348, 8.542], [5.868, 10.282, 9.961], [0.284, 10.8, 5.805], [2.964, 0.472, 5.076], [4.6, 7.83, 8.394], [5.831, 1.626, 7.878], [1.389, 0.321, 0.016], [8.426, 6.503, 4.203], [3.156, 10.082, 1.988], [0.425, 5.243, 10.903], [10.097, 5.584, 6.208], [7.664, 9.345, 2.492], [4.8, 10.361, 6.934], [0.53, 8.12, 10.524], [9.296, 0.427, 2.995], [5.038, 3.532, 9.327], [5.704, 7.803, 5.388], [5.742, 10.499, 4.099], [9.35, 3.715, 3.497], [2.152, 10.001, 8.081], [2.663, 6.908, 2.129], [7.756, 3.771, 6.542], [6.767, 6.407, 2.351], [0.339, 7.896, 4.852], [4.843, 3.108, 5.931], [4.958, 5.861, 0.197], [8.222, 9.001, 5.029], [8.78, 0.051, 0.098], [3.323, 8.757, 10.475], [5.883, 0.801, 1.325], [1.211, 5.197, 3.642], [8.001, 6.708, 6.976], [10.097, 6.439, 1.984], [4.629, 4.695, 3.069], [10.136, 6.273, 8.893], [2.29, 1.739, 7.243], [0.301, 9.321, 2.067], [5.034, 3.061, 0.641], [5.064, 5.584, 7.235], [8.329, 5.441, 0.289], [1.437, 4.586, 7.284], [5.106, 8.244, 2.819], [10.457, 2.66, 5.755], [7.142, 9.014, 7.938], [4.0, 2.108, 3.214], [2.729, 8.788, 4.872], [7.167, 4.919, 8.779], [10.732, 0.945, 8.669], [7.42, 2.487, 10.185], [3.756, 0.724, 9.493]], "Sn": [[6.95, 7.859, 3.766], [1.78, 9.381, 0.712], [9.402, 9.817, 1.599], [0.823, 4.454, 9.155], [2.888, 3.798, 3.435], [9.32, 1.779, 9.89], [1.759, 0.952, 9.018], [9.908, 6.702, 10.901], [1.201, 1.569, 5.337], [4.127, 1.364, 6.485], [8.483, 5.284, 2.471], [1.999, 7.077, 4.055], [8.581, 2.696, 5.107], [5.915, 3.719, 7.51], [3.017, 5.822, 7.181], [7.699, 10.814, 4.093], [7.779, 9.703, 9.715], [4.719, 6.421, 2.106], [9.468, 7.471, 5.71], [6.169, 7.35, 7.245], [4.119, 9.733, 8.845], [5.781, 2.511, 2.477], [1.343, 9.167, 6.293], [8.914, 5.051, 7.761]], "Zn": [[0.475, 7.831, 8.638], [1.304, 2.183, 0.849], [3.748, 6.951, 10.019], [0.529, 4.465, 5.455], [5.123, 10.113, 2.118], [3.466, 3.979, 10.621], [1.05, 5.408, 1.728], [2.748, 0.585, 3.09], [9.779, 10.852, 7.187], [10.12, 2.13, 2.52], [6.844, 0.056, 7.202], [4.515, 9.391, 5.092]], "Zr": [[6.603, 4.42, 10.734], [5.556, 1.518, 10.215]]}}, "run_times": ["r²SCAN response to a field in our DFT code, 4 runs (99 to 102 atoms): 28 to 36 s each on one H100."]}